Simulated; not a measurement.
{"formula": "Cu2(OH)3Cl", "space_group": "P2_1/m", "property": "surface energy and band edges", "of": {"face": "(2 0 -1)", "termination": "2 O, with H at 0.08 Å beneath it as cut"}, "method": {"name": "r²SCAN+rVV10 on a slab, with HSE06 for the band edges that are marked so", "program": "dft", "known_error": "Magnets with a gap are untested, and on ten faces of other crystals ionisation energies were on average 0.8 eV too low in r²SCAN and 0.4 eV off in HSE06, and up to 1.7 and 1.1 too low."}, "notes": ["The slab was started in the crystal's magnetic order, and no other was tried at the face.", "Layers, chains or molecules can stay where the learned potential left them, with forces under the limit, so the outer atoms' moves are unsure.", "The moments are sizes, for each element's outermost atoms, however deep those lie. Each is within a sphere whose radius is about 0.4 of its atom's shortest bond, so a change in that bond at the face changes the value by that alone.", "The cut breaks 8.0 Cu–O (1.99 to 2.43 Å) and 2.7 Cu–Cl (2.69 Å) bonds per nm², besides 2.7 H···Cl (2.34 Å) hydrogen bonds, for the two new faces together.", "The slab's atoms weren't shaken in DFT, so any distortion that orders the orbitals at the face may have been missed. In our tests with a U on six faces whose ions have a choice of orbitals, shaking lowered two surface energies, by 12 and 23%.", "The slab is bare and stoichiometric. A learned potential (PET-OMat) chose its cut and starting positions, from which r²SCAN+rVV10 relaxed it, with its middle held. A reconstruction may have been missed.", "The remaining notes are on the crystal's structure and ground state.", "A real form can lie above another if it is made at high pressure or temperature. DFT can also misrank two forms, as r²SCAN puts rutile above anatase, and hcp Co above bcc.", "Without a U, the gap in r²SCAN+rVV10 of a compound with moments on an open d shell can be several times too narrow.", "r²SCAN+rVV10 can choose the wrong magnetic order, or give one to a crystal that really has none."], "caution": "Some of these results are doubtful; see the notes after them.", "values": {"surface_energy_J_per_m2": 0.48, "ionisation_energy_eV": 6.05, "electron_affinity_eV": 4.99, "ionisation_energy_hse06_eV": 7.28, "electron_affinity_hse06_eV": 3.74, "gap_at_face_eV": 1.05, "tensile_surface_stress_averaged_over_directions_N_per_m": 0.6, "outer_atoms_move_out_from_slab_middle_A": {"O": -0.02}, "moment_within_spheres_of_topmost_atoms_μB": {"Cu": 0.66}, "their_moment_within_spheres_in_the_crystal_μB": {"Cu": 0.68}}, "structure": {"cell": {"a": 5.606, "b": 6.053, "c": 5.674, "beta": 93.36}, "sites": [["Cu", "2a", 0, 0, 0], ["Cu", "2e", 0.5026, 0.25, 0.9866], ["O", "2e", 0.1241, 0.25, 0.1735], ["O", "4f", 0.3157, 0.5056, 0.8572], ["H", "2e", 0.0692, 0.25, 0.3329], ["H", "4f", 0.3001, 0.5314, 0.6868], ["Cl", "2e", 0.7897, 0.25, 0.6235]], "relaxed_in": "r²SCAN+rVV10", "starting_structure": "a measured one from the Crystallography Open Database", "slab": {"atoms": 252, "thickness_A": 18.0, "surface_cell": {"a": 6.05, "b": 24.72, "gamma": 90.0}}}, "ground_state": {"method": "r²SCAN+rVV10", "program": "dft", "energy_above_hull_meV_per_atom": 6, "magnetic_order": "antiferromagnetic"}, "notes_on_the_results": {"notes": ["Relaxing moves Cl atoms by up to 1.1 Å, so the values are of a face that has rearranged, and may no longer end as it was cut.", "The remaining notes are on the crystal's structure and ground state.", "The crystal lies 6 meV per atom above another structure of this formula, one from the Materials Project in space group P2_1/c."]}, "run_times": {"this_property": ["The learned potential PET-OMat, first guess at the structure, which DFT may not use (36 atoms): 9 s on 4 vCPUs (Intel Xeon).", "The learned potential PET-OMat, screening and relaxations of candidate slabs, 5 runs: from 10 s (at most 96 atoms) to 13 min (at most 200 atoms, 9 faces) on 16 vCPUs, summing to 27 min.", "r²SCAN+rVV10 relaxation in a fixed cell, 6 runs (spin-polarised, cell with vacuum): from 44 s (72 atoms, 6 k-points, 5 steps) to 4.4 min (252 atoms, 3 k-points, 7 steps) on 16 vCPUs (AMD EPYC), summing to 14 min.", "r²SCAN+rVV10 single point, 11 runs (spin-polarised): from 12 s (36 atoms, 54 k-points) to 4.2 min (180 atoms, 9 k-points, cell with vacuum) on 16 vCPUs (AMD EPYC), summing to 16 min.", "r²SCAN+rVV10 single point with band energies, 4 runs (spin-polarised): from 9 s (36 atoms, 24 k-points, bands at 1 k-point) to 8.4 min (180 atoms, 9 k-points, bands at 17 k-points, cell with vacuum) on 16 vCPUs (AMD EPYC), summing to 19 min.", "HSE06 single point with band energies (36 atoms, 24 k-points, bands at 2 k-points, spin-polarised): 89 s on 16 vCPUs (AMD EPYC).", "HSE06 single point, 3 runs (spin-polarised, cell with vacuum): from 2.5 min (72 atoms, 4 k-points) to 10 min (180 atoms, 2 k-points) on 16 vCPUs (AMD EPYC), summing to 18 min.", "r²SCAN+rVV10 single point (36 atoms, 40 k-points, spin-polarised): 18 s on 16 vCPUs (AMD EPYC).", "Together these used 26 vCPU-hours.", "These runs were for 3 cuts of its faces together."]}}